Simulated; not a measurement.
{"formula": "BaCo2AsP", "space_group": "I4mm", "property": "relaxed structure and formation energy", "method": {"name": "r²SCAN", "program": "our DFT code", "known_error": "On magnetic metals in our tests, it missed measured formation enthalpies by 0.08 eV per atom and volumes by 2% on average. Its competing phases and elements may have used any of our builds. Put on one zero, their energies agreed within 0.13 meV per atom in nine of ten, but about one magnetic run in fifty ended in another state."}, "notes": ["A learned potential took the relaxation's first steps, and DFT finished it. No distortion of lower symmetry was looked for, except any that an order of spins or orbitals brings, so the crystal may be unstable against one.", "The hull is built from a list of measured and predicted phases of these elements, in the same method. Most of those were relaxed by a learned potential and then loosely by DFT, which in a few left the potential's cell as it was.", "In our tests the cohesive energies of 22 transition metals missed by 0.4 eV per atom on average, and a compound carries its elements' errors in proportion.", "The states at the Fermi level are averaged over about 0.1 eV.", "Our list of phases has no other structure of this formula, so none was compared.", "r²SCAN puts the magnetic metals Cr, Fe and Co too low in energy beside many of their compounds, so one that has been made can seem unstable, most of all where that element is among its competing phases. In our tests, the formation energies of CoSb, Co₂P, Zr₂Co, HfCo₂, FeGe, FeSi and Cr₃Si lay about 0.1 to 0.2 eV per atom above measured ones, but those of Pt's alloys with Cr or Fe (CrPt₃, FePt, FePt₃ and Fe₃Pt) lay about as far below.", "r²SCAN can give a metal moments that are too large, or that the real one lacks, and can choose the wrong order."], "caution": "Some of these results are doubtful; see the notes after them.", "values": {"formation_energy_eV_per_atom": -0.744, "energy_above_hull_meV_per_atom": 49, "cohesive_energy_eV_per_atom": 4.29, "band_gap_eV": 0.0, "states_at_fermi_level_per_eV_per_atom": 0.5, "unenhanced_sommerfeld_coefficient_mJ_per_K2_per_mol_of_atoms": 1.18, "density_g_per_cm3": 6.4, "volume_Å3_per_atom": 18.74, "magnetic_order": "ferromagnetic", "kind_of_order_is_decided_in_this_method": false, "net_moment_μB_per_formula_unit": 1.12, "dimensions_of_bonding": 3, "is_polar": true, "nearest_neighbours_Å": {"Co–P": 2.19, "Co–As": 2.31, "Ba–P": 3.38}, "neighbours": {"Ba": "4 P at 3.38 Å and 4 As at 3.38 Å [BaP₄As₄ cube]", "Co": "2 P at 2.19 Å, 2 As at 2.31 Å and 4 Co at 2.74 Å [CoP₂As₂ tetrahedron, angles 105 to 125°]", "As": "4 Co at 2.31 Å and 4 Ba at 3.38 Å", "P": "4 Co at 2.19 Å and 4 Ba at 3.38 Å"}, "shortest_distances_of_other_pairs_Å": {"Ba–Co": 3.56, "Ba–Ba": 3.88}, "lowest_mixture_of_other_formulas": [{"formula": "Co2P", "space_group": "Fm-3m", "share_of_atoms": 0.6, "formation_energy_eV_per_atom": -0.455, "structure_is_by_analogy": true}, {"formula": "BaAs", "space_group": "P-62m", "share_of_atoms": 0.4, "formation_energy_eV_per_atom": -1.3, "structure_is_by_analogy": true}], "energy_above_that_mixture_meV_per_atom": 49}, "structure": {"cell": {"a": 3.879, "c": 12.451}, "sites": [["Ba", "2a", 0, 0, 0], ["Co", "4b", 0, 0.5, 0.24], ["As", "2a", 0, 0, 0.3409], ["P", "2a", 0, 0, 0.6581]], "relaxed_in": "r²SCAN", "before_relaxation": {"source": "a calculated one from the Open Quantum Materials Database", "space_group": "I4mm", "cell": {"a": 3.91, "c": 12.427}, "sites": [["Ba", "2a", 0, 0, 0], ["Co", "4b", 0, 0.5, 0.2407], ["As", "2a", 0, 0, 0.3438], ["P", "2a", 0, 0, 0.6568]]}}, "repeats": [{"of": "relaxation and ground state", "report": ["VASP relaxed BaCo₂AsP again in r²SCAN, from our DFT code's structure but with its own starting spins, with VASP's own PAW files and energies of the elements. Our DFT code's values are in brackets.", "It has space group I4mm, with a = 3.870 Å (3.879 Å), c = 12.493 Å (12.451 Å), and no atom shifted by more than 0.008 Å within the cell.", "Formation energy: −0.744 eV per atom (−0.744).", "Volume: 18.71 Å³ per atom (18.74).", "Gap: 0.00 eV (0.00).", "Net moment: 1.07 μB per formula unit (1.12).", "Largest site moment: 0.57 μB (0.59).", "Magnetism: undecided, since the lowest states are too close to rank with confidence. The results here are for one of them, which is ferromagnetic, with a net moment of 1.07 μB per formula unit (μ₀M = 0.133 T). The moments within atomic spheres, whose radii are about 0.4 of each atom's shortest bond and so grow with it, are Co 0.57 μB.", "This is the lowest state found from ten collinear starts. On the structure relaxed from parallel spins, rougher runs with fewer k-points give the states these energies in meV per Co, by the share of Co–Co pairs that are opposed: parallel, 0; none at 2.74 Å, none at 3.87 Å and all at 6.25 Å, +1.8; half at 2.74 Å, all at 3.87 Å and all at 6.25 Å (0.8 μB on Co), +22; half at 2.74 Å, all at 3.87 Å and none at 6.25 Å (0.8 μB on Co), +23; all at 2.74 Å, none at 3.87 Å and none at 6.25 Å (0.3 μB on Co), +77. The list leaves out further states, from +23 up."], "run_times": {"this_calculation": ["The learned potential PET-OMat, finite-difference Hessian to precondition DFT's relaxation, 3 runs: from 8 s (5 atoms) to 8 s (10 atoms) on 4 vCPUs (Intel Xeon), summing to 24 s."]}}], "notes_on_the_results": {"notes": ["Through its 4 As and 4 P, Ba shares faces with 4 Ba, edges with 4 Ba and 8 Co, and corners with 16 Co. Through its 2 As and 2 P, Co shares edges with 4 Ba and 4 Co, and corners with 8 Ba and 4 Co (Co–P/As–Co 114 to 125°).", "The formation energy is relative to bcc Ba, ferromagnetic fcc Co (lower in r²SCAN than its usual form), black As (not its usual form) and black P (measured enthalpies usually start from red P or else from white P, which lies higher).", "The Co₂P in the mixture lies 50 meV per atom below a measured form, which is in space group Pnma (COD 9009202).", "The magnetic order is undecided, since the lowest states are too close to rank with confidence."]}, "run_times": {"relaxation_and_ground_state": ["The learned potential PET-OMat, first guess at the structure, which DFT may not use (5 atoms): 9 s on 4 vCPUs (Intel Xeon).", "Our DFT code, r²SCAN single point, 9 runs: from 8 s (5 atoms, 100 k-points, spin-polarised) to 37 s (5 atoms, 1,024 k-points, spin-polarised) on 4 vCPUs, summing to 3.0 min.", "Our DFT code, r²SCAN single point, 5 runs (spin-polarised): from 21 s (10 atoms, 504 k-points) to 76 s (10 atoms, 512 k-points) on 16 vCPUs (AMD EPYC), summing to 3.4 min.", "Our DFT code, r²SCAN relaxation (5 atoms, 400 k-points, spin-polarised, 5 steps): 35 s on 4 vCPUs (Intel Xeon).", "Our DFT code, r²SCAN relaxation, 2 runs (10 atoms, 200 k-points, spin-polarised, 5 steps): 13 to 21 s each on 16 vCPUs (AMD EPYC).", "Our DFT code, r²SCAN single point (5 atoms, 512 k-points, spin-polarised, light settings): 61 s on 4 vCPUs (AMD EPYC).", "Our DFT code, r²SCAN single point with band energies (5 atoms, 1,024 k-points, bands at 210 k-points, spin-polarised): 22 s on 16 vCPUs (AMD EPYC).", "Together these used 88 vCPU-minutes."]}}